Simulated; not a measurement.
{"formula": "HoIr", "space_group": "Pm-3m", "property": "relaxed structure and ground state", "method": {"name": "HSEsol", "program": "our DFT code", "in_general": "The crystal is relaxed with density functional theory in our DFT code, a plane-wave PAW code, using HSEsol, a hybrid of PBEsol with a quarter of exact exchange at short range, with spin. DFT starts from a learned potential's guess (PET-MAD or PET-OMat) where that lies near the starting structure, and from the starting structure too where the guess goes far. A few collinear magnetic orders are tried wherever a moment survives, and the relaxation keeps the starting symmetry unless such an order lowers it. All this is at 0 K, for perfectly ordered crystals, without zero-point energy, spin–orbit coupling, a Hubbard U or long-range dispersion forces. Here r²SCAN relaxes each crystal first and searches its magnetic orders. HSEsol then relaxes it again on a coarser k-mesh, and its energy is corrected to the usual mesh by the change that r²SCAN shows between the two. In HSE06, where we tested it, that leaves an error of about 2 meV per atom in an insulator, and up to 20 in a metal. Where both functionals give a crystal no moments and a gap of over 0.15 eV, and r²SCAN shows that the coarser mesh displaces its structure, that is corrected in the same way.", "caveats": ["Holding 4f in the core can leave false steps in formation energy against La and Lu, which keep it in the valence. We haven't measured them in HSEsol. A frozen 4f shell overstates the lanthanides' contraction. In our r²SCAN tests against measured cells, insulators' volumes were typically 2% too large with Pr or Nd and 1 to 2% too small with Dy to Tm, against 0.5% too large with Y, La or Lu.", "HSEsol keeps HSE06's screening length, which HSE06's authors chose partly by its agreement with 13 solids' measured band gaps.", "Our PAW files hold the 4f electrons of Ho in the core, as those of a trivalent ion, so its 4f moments and levels are left out unless a method treats that shell by name."]}, "notes": ["Ho is calculated as trivalent, with its 4f electrons held in the core, so their moment and levels are left out. Its PAW file is pslibrary's, regenerated by Quantum ESPRESSO 7.5's atomic code with an added f projector that was set by agreement with VASP.", "Holding 4f in the core can leave false steps in formation energy against La and Lu, which keep it in the valence. We haven't measured them in HSEsol. A frozen 4f shell overstates the lanthanides' contraction. In our r²SCAN tests against measured cells, insulators' volumes were typically 2% too large with Pr or Nd and 1 to 2% too small with Dy to Tm, against 0.5% too large with Y, La or Lu.", "HSEsol began from r²SCAN's result, and ran on a coarser k-mesh. Its energy is corrected to the usual mesh by the change that r²SCAN shows between the two, which in a metal leaves it uncertain by 5 to 20 meV per atom."], "structure": {"cell": {"a": 3.353}, "sites": [["Ho", "1a", 0, 0, 0], ["Ir", "1b", 0.5, 0.5, 0.5]], "relaxed_in": "HSEsol", "starting_structure": "a measured one from the Crystallography Open Database", "before_relaxation": {"space_group": "Pm-3m", "cell": {"a": 3.383}, "sites": [["Ho", "1a", 0, 0, 0], ["Ir", "1b", 0.5, 0.5, 0.5]]}}, "values": {"volume_Å3_per_atom": 18.85, "density_g_per_cm3": 15.73, "formation_energy_eV_per_atom": -0.97, "band_gap_eV": 0.0, "magnetic_order_without_4f_moments": "antiferromagnetic", "net_spin_moment_without_4f_moments_μB_per_formula_unit": 0.0, "largest_atomic_spin_moment_without_4f_moments_μB": 0.26}, "measured": ["Measured at an unlisted temperature: a = 3.383 Å (Acta Crystallographica 18, 837, 1965; COD 2310186). The relaxed volume is 2.6% smaller."], "notes_on_the_results": {"notes": ["Relaxed HoIr: space group Pm-3m, 2 atoms in the primitive cell, 18.85 Å³ per atom, 15.73 g/cm³", "Neighbours: Ho has 8 Ir at 2.90 Å and 6 Ho at 3.35 Å. Ir has 8 Ho at 2.90 Å and 6 Ir at 3.35 Å.", "Formation energy: −0.970 eV per atom, from hcp Ho (space group P6_3/mmc, with weak ferromagnetic 5d moments in HSEsol) and fcc Ir (space group Fm-3m).", "Magnetism: antiferromagnetic, with no net moment. Spins are opposed in 1/3 of the Ir–Ir pairs at 3.35 Å and in 2/3 at 4.74 Å. The spins form alternating (100) layers, 3.4 Å apart. The moments within atomic spheres, whose radii are about 0.4 of each atom's shortest bond and so grow with it, are Ir ±0.26 μB. Ho's 4f moment is left out, since its 4f electrons are held in the core. r²SCAN searched the magnetic orders from five collinear starts, and its best with opposed spins was then relaxed in HSEsol, as were parallel spins. In HSEsol it lies 6.2 meV per Ir below them, give or take 40 on these k-meshes, which is too little to rank them. In r²SCAN itself, the best order with opposed spins lies 2.9 meV per Ir below parallel spins.", "This order strains the crystal by up to 1.5%, which is averaged out in the structure above.", "r²SCAN had relaxed the crystal to 19.42 Å³ per atom.", "Band gap (HSEsol): none, so it is a metal."]}, "run_times": {"this_calculation": ["Our DFT code, r²SCAN single point, 14 runs: from 3 s (2 atoms, 256 k-points, spin-polarised) to 16 s (4 atoms, 2,744 k-points, spin-polarised) on 4 vCPUs (AMD EPYC), summing to 95 s.", "Our DFT code, r²SCAN relaxation, 4 runs (spin-polarised): from 7 s (2 atoms, 2,916 k-points, 4 steps) to 14 s (4 atoms, 486 k-points, 9 steps) on 4 vCPUs (AMD EPYC), summing to 41 s.", "Our DFT code, r²SCAN relaxation (4 atoms, 2,744 k-points, spin-polarised, 5 steps): 16 s on 16 vCPUs (AMD EPYC).", "Our DFT code, HSEsol single point, 2 runs (spin-polarised): 67 s (2 atoms, 1,024 k-points) and 5.1 min (4 atoms, 512 k-points) on 16 vCPUs (AMD EPYC).", "Our DFT code, HSEsol relaxation, 2 runs (spin-polarised): 6.9 min (2 atoms, 1,024 k-points, 5 steps) and 19 min (4 atoms, 512 k-points, 6 steps) on 16 vCPUs (Intel Xeon).", "Together these used 8.8 vCPU-hours."]}}